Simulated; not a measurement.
{"formula": "BaHo2ZnO5", "space_group": "Pnma", "property": "relaxed structure and formation energy", "method": {"name": "r²SCAN", "program": "our DFT code", "known_error": "On compounds of trivalent lanthanides with 4f in the core in our tests, it missed measured volumes by 1.5% and five formation enthalpies by 0.1 eV per atom on average. Its competing phases and elements may have used any of our builds. Put on one zero, their energies agreed within 0.13 meV per atom in nine of ten, but about one magnetic run in fifty ended in another state."}, "notes": ["A learned potential took the relaxation's first steps, and DFT finished it. No distortion of lower symmetry was looked for, except any that an order of spins or orbitals brings, so the crystal may be unstable against one.", "The hull is built from a list of measured and predicted phases of these elements, in the same method. Most of those were relaxed by a learned potential and then loosely by DFT, which in a few left the potential's cell as it was.", "A label such as Ho1 counts that element's sites, in the structure's order.", "The formation energy is relative to bcc Ba, hcp Ho (taken without spin, though weak 5d moments would lower that metal by about 20 meV per atom in r²SCAN with 4f frozen), hcp Zn and O₂ molecules.", "Our list of phases has no other structure of this formula, so none was compared.", "Ho is calculated as trivalent, with its 4f electrons held in the core, so their moment and levels are left out. Its PAW file is pslibrary's, regenerated with an added f projector that was set by agreement with VASP.", "Holding 4f in the core leaves false steps in formation energy from one lanthanide to the next. In our tests against measurement, and relative to La₂O₃, the sesquioxides in plain r²SCAN are bound too weakly by 0.4 eV for each Pr, 0.25 for Nd and 0.1 for Sm, and too strongly by up to 0.1 for Tb to Er and 0.2 for Tm. Gd's and Lu's, with 4f in the valence, are 0.15 and 0.2 too weak on that scale. The steps are smaller in alloys. The energy above the hull mostly cancels these steps. A frozen 4f shell overstates the lanthanides' contraction. In our r²SCAN tests against measured cells, insulators' volumes were typically 2% too large with Pr or Nd and 1 to 2% too small with Dy to Tm, against 0.5% too large with Y, La or Lu.", "The gap in r²SCAN is usually too narrow, but the 4f levels that are left out, above all Pr's and Tb's, can really lie inside a wide gap, and make the real one narrower still."], "values": {"formation_energy_eV_per_atom": -3.21, "energy_above_hull_meV_per_atom": 0, "band_gap_eV": 3.64, "gap_is_direct": true, "least_direct_gap_eV": 3.64, "density_g_per_cm3": 8.31, "volume_Å3_per_atom": 13.61, "magnetic_order_without_4f_moments": "none", "dimensions_of_bonding": 3, "is_polar": false, "nearest_neighbours_Å": {"Zn–O": 1.97, "Ho–O": 2.28, "Ba–O": 2.7}, "neighbours": {"Ba": "11 O at 2.70 to 3.26 Å and 1 Zn at 3.18 Å", "Ho1 and Ho2": "7 O at 2.28 to 2.36 Å and 1 Zn at 2.79 to 3.02 Å", "Zn": "5 O (1 at 1.97, 2 at 2.02 and 2 at 2.11 Å) and 2 Ho at 2.79 and 3.02 Å [ZnO₅ square pyramid]", "O1": "1 Zn at 1.97 Å, 2 Ho at 2.31 and 2.36 Å and 3 Ba (1 at 2.70 and 2 at 2.84 Å)", "O2 and O3": "1 Zn at 2.02 to 2.11 Å, 3 Ho at 2.28 to 2.35 Å and 2 Ba at 2.87 to 3.26 Å"}, "shortest_distances_of_other_pairs_Å": {"Ho–Ho": 3.32, "Ba–Ho": 3.47, "Ba–Ba": 3.92}, "lowest_mixture_of_other_formulas": [{"formula": "Ba5Ho8Zn4O21", "space_group": "I4/m", "share_of_atoms": 0.844, "formation_energy_eV_per_atom": -3.197, "structure_is_from": "the Materials Project"}, {"formula": "Ho2O3", "space_group": "Ia-3", "share_of_atoms": 0.111, "formation_energy_eV_per_atom": -3.946, "structure_is_from": "the Materials Project"}, {"formula": "ZnO", "space_group": "P6_3mc", "share_of_atoms": 0.044, "formation_energy_eV_per_atom": -1.636, "structure_is_from": "the Materials Project"}], "energy_above_that_mixture_meV_per_atom": 0}, "measured": ["Measured at an unlisted temperature: a = 12.348 Å, b = 5.714 Å and c = 7.074 Å (Nakamura et al., Journal of the Ceramic Society of Japan 126, 292, 2018; COD 1549363). The relaxed volume is 1.9% smaller. In the measured cell, the relaxed fractional coordinates put every atom within 0.12 Å of its measured place.", "Measured: volume 13.87 Å³/atom (diffraction).", "Measured: volume 13.85 Å³/atom (diffraction)."], "structure": {"cell": {"a": 12.267, "b": 5.682, "c": 7.028}, "sites": [["Ba", "4c", 0.1005, 0.25, 0.0775], ["Ho", "4c", 0.2079, 0.25, 0.6205], ["Ho", "4c", 0.4255, 0.25, 0.9006], ["Zn", "4c", 0.3492, 0.25, 0.309], ["O", "4c", 0.3988, 0.25, 0.5758], ["O", "8d", 0.0658, 0.5021, 0.6651], ["O", "8d", 0.2247, 0.0008, 0.3594]], "relaxed_in": "r²SCAN", "before_relaxation": {"source": "a measured one from the Crystallography Open Database", "space_group": "Pnma", "cell": {"a": 12.348, "b": 5.714, "c": 7.074}, "sites": [["Ba", "4c", 0.0997, 0.25, 0.0765], ["Ho", "4c", 0.208, 0.25, 0.6201], ["Ho", "4c", 0.4256, 0.25, 0.8995], ["Zn", "4c", 0.3504, 0.25, 0.3099], ["O", "4c", 0.4029, 0.25, 0.577], ["O", "8d", 0.0719, 0.503, 0.6618], ["O", "8d", 0.2218, 0.004, 0.3447]]}}, "notes_on_the_results": {"notes": ["Through its 11 O, Ba shares faces with 2 Ba, 6 Ho and 3 Zn, edges with 3 Ho and 1 Zn, and corners with 6 Ba and 5 Ho. Through its 7 O, Ho1 shares faces with 3 Ba, 1 Ho and 1 Zn, edges with 1 Ba, 3 Ho and 2 Zn, and corners with 3 Ba and 4 Ho. Through its 7 O, Ho2 shares faces with 3 Ba and 1 Ho, edges with 2 Ba, 5 Ho and 1 Zn, and corners with 2 Ba and 5 Zn. Through its 5 O, Zn shares faces with 3 Ba and 1 Ho, edges with 1 Ba and 3 Ho, and corners with 5 Ho.", "The relaxed crystal is itself among the listed phases, one from the Materials Project, and the Materials Project or the COD lists a sample in its space group.", "No moments survive from a start with parallel spins.", "The band gap is direct, at Γ."]}, "run_times": {"relaxation_and_ground_state": ["The learned potential PET-OMat, first guess at the structure, which DFT may not use (36 atoms): 9 s on 4 vCPUs (AMD EPYC).", "Our DFT code, r²SCAN single point, 2 runs (36 atoms): 11 s (24 k-points, spin-polarised) and 12 s (80 k-points) on 16 vCPUs (AMD EPYC).", "Our DFT code, r²SCAN relaxation (36 atoms, 24 k-points, 5 steps): 10 s on 16 vCPUs (AMD EPYC).", "Our DFT code, r²SCAN single point with band energies, 3 runs (36 atoms, 24 k-points): from 16 s (bands at 15 k-points) to 39 s (bands at 58 k-points) on 16 vCPUs (AMD EPYC), summing to 81 s.", "Our DFT code, r²SCAN single point with band energies (36 atoms, 24 k-points, bands at 6 k-points): 20 s on 4 vCPUs (AMD EPYC).", "Together these used 32 vCPU-minutes."]}}